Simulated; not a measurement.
{"formula": "SrGa2As2O7", "space_group": "R32", "property": "point defect", "of": {"defect": "La on Sr's site"}, "method": {"name": "r²SCAN supercell at one k-point, searched from several starting structures in PBEsol, corrected for its size, and set against HSE06's band edges", "program": "VASP 6.6.1, with our DFT code for the band edges and the permittivity, and pydefect 0.10.1 for the correction"}, "notes": ["Charges from +1 to −1 were calculated, in a supercell of 48 atoms whose images lie 10.1 Å apart. There, at one mean-value k-point, away from Γ, VASP relaxed nine defect structures with PBEsol, and then, with r²SCAN, the best at each charge that the defect held. A relaxation stops, often at its first step in the second functional, once it is predicted to gain under 4 meV more in the first or 8 meV in the second, and that gain is counted. One that runs out of steps may have up to 50 meV left. The size correction (after Kumagai and Oba) uses a static permittivity of 5.5 to 11.3 by axis.", "Only the nearest neighbours are listed, so longer bonds may be left out.", "The remaining notes are on the crystal's structure and ground state.", "The gap in r²SCAN is typically 20 to 30% too narrow, by our tests."], "caution": "Some of these results are doubtful; see the notes after them.", "structure": {"cell": {"a": 5.26, "c": 24.33}, "sites": [["Sr", "3a", 0, 0, 0], ["Ga", "6c", 0, 0, 0.4275], ["As", "6c", 0, 0, 0.231], ["O", "3b", 0, 0, 0.5], ["O", "18f", 0.0209, 0.4006, 0.9353]], "relaxed_in": "r²SCAN", "starting_structure": "a calculated one from the Open Quantum Materials Database"}, "values": {"stable_charges": null, "transition_levels": null, "formation_energy_with_fermi_level_at_valence_band_top_eV": null, "formation_energy_with_fermi_level_in_mid_gap_eV": null}, "ground_state": {"method": "r²SCAN", "program": "our DFT code", "energy_above_hull_meV_per_atom": 10, "magnetic_order": "none"}, "notes_on_the_results": {"notes": ["The perfect crystal gains by a distortion that a defect or a carrier set off in another calculation, so it is probably unstable at 0 K, and these numbers are for the undistorted form.", "The band edges are HSE06's, by our DFT code, 5.4 eV apart. Aligned by the mean electrostatic potential, HSE06's valence-band top lies 0.53 eV below r²SCAN's, and its conduction-band bottom 0.37 eV above r²SCAN's, whose gap is 4.48 eV with the supercell's settings. Unless it is said below, a deep level stays put while those edges move, so its depth changes by that edge's shift.", "The defect's levels aren't settled, since at a charge of −1 the whole cell rearranged. Started from the same rearrangement, the perfect supercell gains nothing that matters in PBEsol, so the rearrangement is the defect's own, and reaches too far for this cell.", "The study goes on without counting those runs of the defect, so none of the numbers below is settled. That leaves no calculated state at a charge of −1, though one there may be stable. It may lie far lower, so any formation energy below may be far too high, and any charge beyond those that were calculated is a guess. As the Fermi level rises through the gap, the defect's charge goes from +1 to 0. (+1/0) lies 3.46 eV above the valence-band top and 1.92 eV below the conduction-band bottom: its electron traps itself on a single La (one with 6 O neighbours). That comes from the closed shell's own orbital, counted from the band edge, which avoids the self-interaction that spreads such a carrier. This level moves with that edge, so HSE06's shift is no part of its depth.", "At a charge of +1, it has 6 O at 2.52 Å, where Sr had 6 O at 2.59 Å. At a charge of 0 the defect has the trapped electron. 100% of its orbital is on one La. The La's 6 bonds to O, of 2.52 Å, lengthen by 0.12 Å.", "Formation energy, not settled: 1.26 eV with the Fermi level in mid-gap (−1.43 eV at the valence-band top and 2.03 eV at the conduction-band bottom), under the conditions of growth that favour the defect most, with chemical potentials, counted from the elements at 0 K, of −7.21 eV for La and −5.33 eV for Sr, in equilibrium with elemental As, solid SrAs₂O₄ (structure by analogy) and solid LaAsO₄ from the Materials Project. Where the energy is below zero, the defect would form until it had moved the Fermi level. These energies put the crystal 10 meV per atom above its competing phases of other formulas, which is within the functional's error, so it is taken as level with them, which narrows the chemical potentials' range or fixes them.", "At a charge of 0 the defect can capture a hole from the valence-band top, which frees 3.46 eV. Its luminescence isn't settled, since its levels aren't, so these numbers are only for information. The atoms then move, by 1.8 amu^½ Å in mass-weighted distance, and give 0.92 eV to phonons, so the emission peaks at 2.54 eV. Of that relaxation, 0.41 eV is the correction for the cell's size, mostly for the ions' polarisation beyond it. The motion and its forces are only those within the cell. By the forces that set off that motion, the phonons' mean energy is 63 meV, and so the Huang–Rhys factor is 14. That makes the band 0.57 eV wide at half its height in the cold, and 0.62 eV at 300 K. The two states' parabolas cross 1.8 eV up, which is the classical barrier to capture without light. Any error in HSE06's gap passes into these energies.", "At a charge of −1 at least one starting structure didn't settle, or rearranged the whole cell, and is left out. Where La has a partly filled d or f shell, its levels are less sure, since r²SCAN misplaces such a shell.", "These further numbers aren't settled. A state at a charge of −1 isn't counted, since the whole cell rearranged. If it is counted, then by r²SCAN's own states, at +1, 0 and −1, without the trapped one, (+1/−1) lies 1.43 eV below the conduction-band bottom."], "on_the_method": {"known_error": "Twenty donors' levels were 0.15 eV from measured ones on average, but the seven deeper than 0.1 eV were 0.4 off and the worst 1.4; formation energies were 0.5 eV off for Schottky and Frenkel pairs, nearly all in halides, and a like calculation of neutral oxygen vacancies was 0.8 eV off."}}, "run_times": {"this_property": ["Our DFT code, r²SCAN single point (12 atoms, 49 k-points): 8 s on 4 vCPUs (AMD EPYC).", "Our DFT code, HSE06 single point with band energies (12 atoms, 36 k-points, bands at 2 k-points): 37 s on 16 vCPUs (AMD EPYC).", "Our DFT code, r²SCAN single point with band energies (12 atoms, 108 k-points, bands at 4 k-points): 11 s on 4 vCPUs (AMD EPYC).", "Our DFT code, r²SCAN DFPT Γ-point phonons, permittivity and Born charges with their ground state (12 atoms, 49 k-points, further k-points of its own for the field's response): 16 s on 16 vCPUs (AMD EPYC).", "pydefect, finite-size charge corrections, 17 runs: 2 to 4 s each on 4 vCPUs (AMD EPYC), summing to 49 s.", "Its runs, timed or not, include those on the perfect crystal, and any on an element, but not those behind its hull of competing phases."]}}